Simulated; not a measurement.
{"formula": "Ga2Ti2O7", "space_group": "P2_1/c", "property": "electric field gradients and quadrupole couplings", "method": {"name": "r²SCAN", "program": "dft", "known_error": "In our tests on 74 crystals, 83 quadrupole couplings of various elements lay typically 10% from the measured ones, and within 25% four times in five, though small ones can be far off."}, "notes": ["The gradients are for atoms at rest. Vzz is the tensor's principal value of largest size. A coupling is the size of eQVzz/h, for the isotope's tabulated quadrupole moment Q (Stone, IAEA, INDC(NDS)-0833, 2021). A site's number counts its element's sites in the structure's order.", "The remaining notes are on the crystal's structure and ground state.", "In a wide-gap oxide of Ti, V, Nb, Ta, Mo or W, the gap in r²SCAN is typically 0 to 15% below the measured edge of absorption, by our tests."], "structure": {"cell": {"a": 5.208, "b": 9.813, "c": 5.453, "beta": 98.59}, "sites": [["Ga", "4e", 0.3328, 0.187, 0.6557], ["Ti", "4e", 0.1673, 0.6167, 0.3273], ["O", "2a", 0, 0, 0], ["O", "4e", 0.0962, 0.2239, 0.3457], ["O", "4e", 0.3093, 0.001, 0.647], ["O", "4e", 0.431, 0.7172, 0.5244]], "relaxed_in": "r²SCAN", "starting_structure": "a calculated one from the Alexandria database"}, "values": {"sites": {"Ga": {"Vzz_1e21_V_per_m2": -3.34, "asymmetry": 0.72, "Vzz_axis": "at 12° to its shortest bond (to O)", "isotope": "69Ga", "quadrupole_coupling_size_MHz": 13.8, "highest_NQR_line_MHz": 7.48}, "Ti": {"Vzz_1e21_V_per_m2": 4.66, "asymmetry": 0.31, "isotope": "49Ti", "quadrupole_coupling_size_MHz": 27.8, "highest_NQR_line_MHz": 5.91}, "O1": {"Vzz_1e21_V_per_m2": -3.02, "asymmetry": 0.59, "isotope": "17O", "quadrupole_coupling_size_MHz": 1.87, "highest_NQR_line_MHz": 0.53}, "O2": {"Vzz_1e21_V_per_m2": -4.46, "asymmetry": 0.49, "isotope": "17O", "quadrupole_coupling_size_MHz": 2.76, "highest_NQR_line_MHz": 0.794}, "O3": {"Vzz_1e21_V_per_m2": 5.59, "asymmetry": 0.18, "isotope": "17O", "quadrupole_coupling_size_MHz": 3.46, "highest_NQR_line_MHz": 1.03}, "O4": {"Vzz_1e21_V_per_m2": -4.8, "asymmetry": 0.58, "isotope": "17O", "quadrupole_coupling_size_MHz": 2.97, "highest_NQR_line_MHz": 0.842}}}, "ground_state": {"method": "r²SCAN", "program": "dft", "energy_above_hull_meV_per_atom": 97, "magnetic_order": "none"}, "notes_on_the_results": {"notes": ["By Löwdin's projections, Ga's p orbital along the axis of Vzz holds 0.42 electrons, and the two across it 0.42 each on average. These counts move charge from anions to cations, so they compare only between sites with like neighbours, and to about 0.03 electron. In our tests an imbalance of under 0.2 electron followed the gradient poorly."]}, "run_times": {"this_property": ["r²SCAN single point with electric field gradients (22 atoms, 144 k-points): 8 s on 16 vCPUs (AMD EPYC).", "r²SCAN single point (22 atoms, 144 k-points): 12 s on 16 vCPUs (AMD EPYC).", "Together these used 5.3 vCPU-minutes."]}}